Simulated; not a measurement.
{"formula": "C18H12MnN2O4", "space_group": "P-1", "property": "orbital make-up of the electronic states", "method": {"name": "r²SCAN+rVV10, with Löwdin's projections of the states", "program": "our DFT code", "known_error": "In our tests on 61 crystals, our DFT code and VASP agreed within 0.05 eV on a centre and 1 point on a share nine times in ten, but another choice of orbitals often changes a share by 10 to 60% of itself, and typically moves a centre by 0.1 eV, or by 0.3 for an early metal's d and 0.7 for a metal's p."}, "notes": ["Our DFT code projects the states on free atoms' orbitals, made orthogonal by Löwdin's method, and our own script averages over energy, so counts and shares are approximate.", "A shell's centre is the mean energy of the middle 80% of its filled states, over all its element's atoms, and its marks are the means around their 10% and 90% points. Its count includes its share of the bonds, so a formally empty shell has one too.", "Energies are from the valence-band top, and states are counted down to −12 eV. A shell may have gaps between its marks, so its centre is a mean and needn't be a level. Weight in a distant band can pull a mark far out, and the centre too.", "The shares of the highest filled and the lowest empty state are means over any states that are degenerate with them. Those within 0.3 eV can differ, since a flatter band nearby can outweigh that state.", "The rest of the states lies in shells that aren't named, such as most elements' outer s, or in no orbital, as between the atoms. Most metals' empty p shells aren't projected on, so their neighbours' counts and shares take in part of that weight.", "The remaining notes are on the crystal's structure and ground state.", "Without a U, the gap in r²SCAN+rVV10 of a compound with moments on an open d shell can be several times too narrow.", "r²SCAN+rVV10 can choose the wrong magnetic order, or give one to a crystal that really has none."], "caution": "Some of these results are doubtful; see the notes after them.", "values": {"filled_shells": {"N 2p": {"electrons_per_atom": 3.2, "centre_eV": -5.25, "lower_mark_eV": -8.5, "upper_mark_eV": -2.9}, "H 1s": {"electrons_per_atom": 0.6, "centre_eV": -7.08, "lower_mark_eV": -10.5, "upper_mark_eV": -4.4}, "Mn 3d": {"electrons_per_atom": 5.2, "centre_eV": -1.88, "lower_mark_eV": -4.6, "upper_mark_eV": -0.2}, "C 2p": {"electrons_per_atom": 2.5, "centre_eV": -6.08, "lower_mark_eV": -9.9, "upper_mark_eV": -2.7}, "O 2p": {"electrons_per_atom": 4.7, "centre_eV": -4.63, "lower_mark_eV": -8.4, "upper_mark_eV": -2.2}}, "shares_within_0.3_eV_of_the_valence_band_top_percent": {"Mn 3d": 59, "N 2p": 15, "O 2p": 11, "C 2p": 6, "H 1s": 1, "the rest": 8}, "shares_within_0.3_eV_of_the_conduction_band_bottom_percent": {"C 2p": 68, "N 2p": 26, "Mn 3d": 2, "O 2p": 1, "the rest": 3}, "shares_of_the_highest_filled_state_percent": {"Mn 3d": 59, "N 2p": 14, "O 2p": 11, "C 2p": 6, "H 1s": 1, "the rest": 8}, "shares_of_the_lowest_empty_state_percent": {"C 2p": 68, "N 2p": 24, "Mn 3d": 3, "O 2p": 1, "the rest": 4}}, "structure": {"cell": {"a": 8.578, "b": 9.043, "c": 11.58, "alpha": 88.64, "beta": 112.67, "gamma": 107.5}, "sites": [["N", "2i", 0.2231, 0.3451, 0.0485], ["N", "2i", 0.2028, 0.6082, 0.311], ["H", "2i", 0.0553, 0.1406, 0.0741], ["H", "2i", 0.0172, 0.4395, 0.3535], ["H", "2i", 0.049, 0.7435, 0.5163], ["H", "2i", 0.0794, 0.8918, 0.7065], ["H", "2i", 0.2432, 0.1362, 0.2931], ["H", "2i", 0.2086, 0.457, 0.5793], ["H", "2i", 0.3804, 0.1914, 0.4928], ["H", "2i", 0.3334, 0.9616, 0.1376], ["H", "2i", 0.4158, 0.7928, 0.831], ["H", "2i", 0.3819, 0.4376, 0.7396], ["H", "2i", 0.4139, 0.5448, 0.0423], ["H", "2i", 0.4054, 0.7778, 0.2857], ["Mn", "2i", -0.0234, 0.6224, 0.1319], ["C", "2i", 0.0183, 0.0841, 0.6063], ["C", "2i", 0.0364, 0.1781, 0.7175], ["C", "2i", 0.0261, 0.8555, 0.51], ["C", "2i", 0.0439, 0.9384, 0.6161], ["C", "2i", 0.1803, 0.2337, 0.1195], ["C", "2i", 0.1518, 0.5201, 0.3926], ["C", "2i", 0.2174, 0.7133, 0.9692], ["C", "2i", 0.2876, 0.2332, 0.2446], ["C", "2i", 0.2601, 0.5304, 0.5185], ["C", "2i", 0.3799, 0.4576, 0.1019], ["C", "2i", 0.3608, 0.863, 0.9827], ["C", "2i", 0.368, 0.7095, 0.3546], ["C", "2i", 0.4482, 0.3538, 0.3015], ["C", "2i", 0.4079, 0.9793, 0.0785], ["C", "2i", 0.4534, 0.8845, 0.9042], ["C", "2i", 0.433, 0.6361, 0.565], ["C", "2i", 0.4945, 0.467, 0.2257], ["C", "2i", 0.5135, 0.2733, 0.5208], ["O", "2i", 0.035, 0.8837, 0.2093], ["O", "2i", 0.1197, 0.3233, 0.7309], ["O", "2i", 0.16, 0.6178, 0.8729], ["O", "2i", 0.1678, 0.6881, 0.0589]], "relaxed_in": "r²SCAN+rVV10", "starting_structure": "a measured one from the Crystallography Open Database"}, "ground_state": {"method": "r²SCAN+rVV10", "program": "our DFT code", "energy_above_hull_meV_per_atom": 203, "magnetic_order": "antiferromagnetic"}, "notes_on_the_results": {"notes": ["What a shell has below the lowest energy that is counted, as in the 2s bands of N, O and F, is left out, so its count can be short. That limit may run through a band here, so the marks and centres of H 1s may depend on it.", "The remaining notes are on the crystal's structure and ground state.", "The crystal's relaxation moved far from the starting structure.", "Its volume ends 10% smaller and its cell's b ends 12% shorter than in the measured structure from which it began, which is beyond the usual error."]}, "run_times": {"this_property": ["Our DFT code, r²SCAN+rVV10 single point with density of states (148 atoms, 3×3×3 k-mesh, 140-point k-mesh for the density of states, spin-polarised): 37 min on 16 vCPUs (AMD EPYC)."]}}